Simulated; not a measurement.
{"material": "amorphous SiO₂/largely crystalline HfO₂ with an oxide layer of Rb, at 10.9×10¹⁴ cations/cm²", "family": "thinner and thicker dipole layers between amorphous silica and largely crystalline hafnia", "design": {"dopant": "Rb", "codopant": null, "share": 50, "cations": 12}, "added_cations_1e14_per_cm2": {"Rb": 10.88}, "method": "Learned potentials made this structure. NEP89 quenched the two films, and PET-MAD relaxed them, and then, with every mass set to 25 u, melted the middle of the stack at 5000 K, held it at 3200 K for 4.5 ps, cooled it to 1400 K in 9 ps and then to 100 K, and relaxed it. r²SCAN at 500 eV (PAW, Γ point, dipole correction) then relaxed it for up to 12 steps, towards 0.12 eV/Å. Atoms tagged 0 stayed where the potentials put them, and those tagged 2 moved as one body. The undoped stacks' and crystalline oxides' values were calculated beforehand in the DFT code, with the same PAW files. A threshold shift is the vacuum step of a blank, which is the same stack with a layer of HfO₂, less this stack's. The blank's layer has as many cations as this one. What HSE06 adds to the blank is taken from a blank with eight. No cell was tested for whether bonds still join the silica to the hafnia.", "check_against_measurements": "At this dose the method failed its check. With La, Al and Y, mean shifts from the blank were 0.37 V off, where predicting no shift gives 0.29, though the three came out in the measured order. From the stack with no layer, which wasn't the check's zero, they were 0.20 V off. The measured values were interpolated or scaled from other doses, and the other elements and quantities are unchecked at this one. No measured shift was compared for Rb.", "limits": "There is no silicon channel, gate metal or fixed charge, and the layer was put at the interface by hand. The potentials have no explicit long-range electrostatics. PET-MAD's energies favour large dipoles more than r²SCAN's do, so it probably exaggerates differences between layers. The slab's free faces can set its gap. The melt's height is fixed by an assumed volume for each oxide, which the added thickness mostly repeats.", "note": "This is one small glass. Its step scatters from glass to glass by 0.6 to 1.2 V, depending on the layer, so only the mean of many is a prediction. A state's shares are as the DFT code divides it among the atoms, and another division would give other shares.", "zero_of_the_shifts": "The blank only adds HfO₂ to HfO₂, which should shift nothing, yet its vacuum step lies 0.41 ± 0.05 V from that of the stack with no layer, for an unknown cause. So the zero of these shifts is unsure by about that much, and those from the blank were mostly more negative than the measured ones.", "threshold_shift_of_all_cells_V": {"mean": -2.973, "standard_error": 0.124, "cells": 98, "mean_from_the_stack_with_no_layer": -2.576}, "r2SCAN": {"vacuum_step_hafnia_less_silica_eV": 1.082, "slab_gap_eV": 2.82, "highest_filled_state_shares": {"Si": 0.0, "O": 0.94, "Hf": 0.05, "Rb": 0.01}, "lowest_empty_state_shares": {"Si": 0.13, "O": 0.53, "Hf": 0.01, "Rb": 0.34}, "threshold_shift_V": -2.666, "largest_force_left_eV_per_angstrom": 0.187, "dopants": {"Rb": {"effective_coordination_number": 4.77, "oxygen_bond_angstrom": 2.823, "share_of_its_oxygens_on_Si": 0.47, "share_of_its_oxygens_on_Hf": 0.55}}, "Si_O_Si_bridges": 45, "oxygens_on_one_Si": 6, "O_O_bonds": 0}, "structure_from_the_learned_potentials": {"cell_angstrom": [10.5, 10.5, 31.0], "elements": "Si Si O O O O O Si O O Si O O O Si O O O Si O O Si Si O O O O Si O O O O Si O Si O Si O Si O O O O O Si O Si Si Si O O Si Si O O O O O O Si O O O O O Si O Si Si O Si O O O O Hf O Hf Hf Hf O O O O O O Hf Hf Hf O O O Hf Hf Hf O O O O O Hf O O O O Hf Hf O O Hf O Hf O O O Hf Hf O O O Hf Hf O O Hf O Hf Hf O Hf O Hf O O O O O O O O O O O O Rb Rb O Rb Rb Rb O O Rb Rb Rb Rb Rb O Rb O O Rb", "tags": "000111010100000011001001000110110001111011011111100000000101101100010110222122122112112112122112112122221111222212121212121111222122111111112222111111111111111111", "positions_angstrom": [[7.484, 8.54, 6.289], [7.099, 0.85, 6.278], [1.597, 6.34, 5.947], [5.681, 0.398, 12.007], [5.162, 5.331, 12.216], [8.304, 0.065, 11.772], [4.735, 9.194, 8.956], [1.89, 9.395, 11.78], [6.748, 2.186, 5.412], [9.875, 2.047, 11.288], [2.865, 2.581, 6.414], [6.34, 3.605, 7.522], [8.898, 7.745, 6.336], [1.711, 3.65, 5.978], [1.023, 4.974, 6.589], [5.766, 0.5, 7.178], [1.644, 5.49, 13.334], [9.998, 4.168, 14.494], [5.43, 6.338, 6.053], [4.28, 2.982, 5.774], [5.729, 2.928, 11.479], [6.027, 9.98, 8.428], [9.657, 0.68, 8.108], [0.145, 6.699, 15.325], [5.428, 6.012, 7.668], [2.886, 7.628, 7.904], [1.308, 4.886, 8.191], [3.637, 0.435, 14.138], [1.217, 6.315, 10.591], [9.919, 5.189, 6.397], [6.727, 0.232, 9.666], [9.984, 6.273, 12.711], [6.574, 5.019, 8.305], [10.076, 2.051, 8.902], [5.82, 3.424, 5.981], [1.632, 3.015, 10.274], [6.815, 10.083, 11.183], [3.99, 1.855, 13.233], [1.029, 6.505, 12.204], [6.456, 7.503, 5.623], [3.743, 1.586, 10.495], [9.996, 4.522, 9.951], [7.07, 8.876, 7.837], [1.591, 7.981, 12.519], [5.264, 4.428, 10.953], [6.483, 4.882, 9.904], [0.085, 5.595, 14.217], [4.755, 1.673, 11.791], [9.663, 0.39, 10.992], [3.097, 2.569, 8.014], [2.08, 8.963, 5.818], [1.762, 10.338, 6.648], [2.645, 7.499, 6.299], [8.332, 1.097, 7.298], [2.472, 10.2, 8.092], [7.482, 9.965, 5.478], [10.321, 6.966, 8.348], [2.556, 8.977, 10.353], [4.007, 6.961, 5.61], [0.484, 5.717, 9.293], [2.753, 10.2, 12.864], [2.395, 1.121, 5.894], [9.55, 10.267, 9.465], [3.963, 4.158, 9.982], [0.201, 0.15, 6.978], [9.241, 6.435, 7.226], [7.943, 5.784, 7.918], [0.04, 2.971, 10.089], [3.154, 8.936, 8.826], [0.484, 10.21, 11.628], [3.118, 2.822, 9.615], [5.884, 4.93, 5.325], [5.529, 4.14, 23.658], [5.532, 7.641, 23.652], [8.057, 0.647, 23.852], [10.471, 7.552, 21.471], [8.054, 7.645, 23.849], [4.273, 0.64, 25.236], [2.644, 2.45, 20.257], [9.522, 4.143, 25.248], [2.803, 7.637, 23.843], [6.558, 9.295, 18.652], [3.998, 6.049, 21.668], [0.282, 0.653, 23.654], [4.798, 10.003, 14.58], [6.185, 6.949, 19.755], [4.274, 4.138, 25.241], [3.41, 1.0, 17.477], [4.857, 8.042, 18.335], [5.563, 2.392, 25.615], [8.971, 7.537, 19.844], [0.278, 4.14, 23.664], [9.523, 7.644, 25.236], [0.059, 4.045, 21.635], [7.767, 5.634, 20.146], [3.123, 2.386, 25.67], [1.537, 9.399, 21.946], [1.323, 7.675, 19.948], [0.314, 9.395, 25.598], [5.333, 7.365, 16.613], [1.691, 9.391, 24.131], [0.28, 7.639, 23.654], [2.807, 0.643, 23.845], [3.124, 9.388, 25.656], [6.636, 5.929, 22.092], [10.249, 0.639, 21.452], [5.038, 4.253, 21.549], [1.178, 4.26, 19.986], [8.373, 5.898, 25.669], [9.526, 0.644, 25.239], [5.533, 0.65, 23.656], [1.687, 2.39, 24.144], [8.358, 4.999, 18.444], [5.562, 9.391, 25.603], [3.727, 4.2, 19.928], [6.939, 5.893, 24.141], [2.412, 9.56, 20.08], [8.054, 4.144, 23.861], [9.436, 9.266, 21.778], [3.124, 5.893, 25.667], [5.415, 7.56, 21.586], [6.941, 9.395, 24.14], [4.183, 2.507, 21.679], [9.361, 5.67, 21.456], [7.896, 9.169, 20.168], [1.444, 2.434, 21.996], [4.271, 7.638, 25.231], [1.686, 5.888, 24.143], [8.375, 9.394, 25.667], [2.586, 5.88, 20.229], [0.313, 5.895, 25.615], [6.939, 2.394, 24.146], [1.357, 5.937, 22.034], [2.319, 2.476, 18.116], [1.082, 0.697, 19.985], [3.582, 0.759, 19.644], [9.363, 2.488, 21.448], [4.098, 8.591, 20.504], [6.713, 9.141, 21.836], [5.101, 1.751, 17.168], [8.375, 2.393, 25.675], [5.562, 5.892, 25.608], [0.315, 2.39, 25.618], [2.803, 4.139, 23.858], [8.01, 3.854, 12.743], [8.031, 7.147, 16.774], [6.586, 3.96, 20.396], [6.13, 1.24, 20.267], [2.546, 8.103, 15.702], [0.398, 5.796, 17.818], [6.598, 8.557, 11.297], [8.843, 0.349, 19.888], [9.749, 2.461, 18.349], [5.398, 4.414, 17.83], [3.948, 4.339, 14.592], [0.92, 2.09, 13.7], [4.829, 7.819, 13.054], [3.248, 9.403, 17.973], [6.801, 10.495, 16.204], [3.43, 6.568, 18.581], [2.684, 0.874, 15.375], [8.33, 6.986, 10.607]]}, "structure_after_r2SCAN": {"cell_angstrom": [10.5, 10.5, 31.0], "elements": "Si Si O O O O O Si O O Si O O O Si O O O Si O O Si Si O O O O Si O O O O Si O Si O Si O Si O O O O O Si O Si Si Si O O Si Si O O O O O O Si O O O O O Si O Si Si O Si O O O O Hf O Hf Hf Hf O O O O O O Hf Hf Hf O O O Hf Hf Hf O O O O O Hf O O O O Hf Hf O O Hf O Hf O O O Hf Hf O O O Hf Hf O O Hf O Hf Hf O Hf O Hf O O O O O O O O O O O O Rb Rb O Rb Rb Rb O O Rb Rb Rb Rb Rb O Rb O O Rb", "tags": "000111010100000011001001000110110001111011011111100000000101101100010110222122122112112112122112112122221111222212121212121111222122111111112222111111111111111111", "positions_angstrom": [[7.484, 8.54, 6.289], [7.099, 0.85, 6.278], [1.597, 6.34, 5.947], [5.749, 0.551, 12.066], [5.214, 5.591, 12.061], [8.288, 0.051, 11.768], [4.735, 9.194, 8.956], [1.855, 9.301, 11.759], [6.748, 2.186, 5.412], [10.011, 1.897, 11.298], [2.865, 2.581, 6.414], [6.34, 3.605, 7.522], [8.898, 7.745, 6.336], [1.711, 3.65, 5.978], [1.023, 4.974, 6.589], [5.766, 0.5, 7.178], [1.666, 5.32, 13.212], [10.001, 3.93, 14.223], [5.43, 6.338, 6.053], [4.28, 2.982, 5.774], [5.671, 3.081, 11.595], [6.027, 9.98, 8.428], [9.657, 0.68, 8.108], [0.177, 6.397, 15.241], [5.428, 6.012, 7.668], [2.886, 7.628, 7.904], [1.308, 4.886, 8.191], [3.414, 0.498, 14.046], [1.264, 6.318, 10.542], [9.919, 5.189, 6.397], [6.697, 0.239, 9.673], [10.044, 6.239, 12.63], [6.574, 5.019, 8.305], [10.076, 2.051, 8.902], [5.82, 3.424, 5.981], [1.664, 3.008, 10.235], [6.771, 10.134, 11.216], [3.909, 1.892, 13.221], [1.114, 6.437, 12.165], [6.456, 7.503, 5.623], [3.838, 1.641, 10.472], [10.024, 4.481, 9.974], [7.07, 8.876, 7.837], [1.755, 7.875, 12.541], [5.252, 4.535, 10.938], [6.507, 4.846, 9.879], [0.109, 5.374, 14.048], [4.75, 1.773, 11.837], [9.656, 0.289, 10.974], [3.097, 2.569, 8.014], [2.08, 8.963, 5.818], [1.762, 10.338, 6.648], [2.645, 7.499, 6.299], [8.332, 1.097, 7.298], [2.472, 10.2, 8.092], [7.482, 9.965, 5.478], [10.321, 6.966, 8.348], [2.534, 8.956, 10.326], [4.007, 6.961, 5.61], [0.474, 5.69, 9.304], [2.544, 10.336, 12.752], [2.395, 1.121, 5.894], [9.51, 10.237, 9.421], [3.972, 4.214, 9.946], [0.201, 0.15, 6.978], [9.241, 6.435, 7.226], [7.943, 5.784, 7.918], [0.071, 2.921, 10.132], [3.154, 8.936, 8.826], [0.329, 9.866, 11.583], [3.155, 2.852, 9.616], [5.884, 4.93, 5.325], [5.632, 4.178, 23.415], [5.634, 7.679, 23.409], [8.159, 0.685, 23.61], [10.578, 7.596, 21.244], [8.156, 7.683, 23.606], [4.375, 0.678, 24.993], [2.724, 2.512, 20.015], [9.625, 4.181, 25.004], [2.905, 7.675, 23.6], [6.653, 9.385, 18.438], [4.102, 6.104, 21.411], [0.384, 0.691, 23.411], [4.5, 9.989, 14.53], [6.267, 6.996, 19.502], [4.376, 4.176, 24.998], [3.423, 1.003, 17.274], [4.973, 8.105, 18.127], [5.665, 2.43, 25.372], [9.074, 7.59, 19.584], [0.381, 4.179, 23.422], [9.625, 7.682, 24.993], [0.16, 4.083, 21.407], [7.827, 5.673, 19.921], [3.226, 2.424, 25.427], [1.646, 9.439, 21.702], [1.433, 7.731, 19.708], [0.417, 9.433, 25.356], [5.53, 7.544, 16.381], [1.793, 9.429, 23.888], [0.383, 7.677, 23.411], [2.909, 0.682, 23.602], [3.226, 9.426, 25.414], [6.732, 5.977, 21.83], [10.378, 0.701, 21.231], [5.124, 4.298, 21.319], [1.291, 4.292, 19.748], [8.475, 5.937, 25.426], [9.628, 0.682, 24.996], [5.636, 0.689, 23.413], [1.789, 2.429, 23.901], [8.352, 5.064, 18.179], [5.664, 9.43, 25.36], [3.839, 4.25, 19.659], [7.041, 5.931, 23.898], [2.505, 9.593, 19.856], [8.156, 4.182, 23.618], [9.555, 9.316, 21.534], [3.226, 5.931, 25.424], [5.524, 7.614, 21.364], [7.044, 9.433, 23.896], [4.219, 2.575, 21.442], [9.465, 5.703, 21.165], [8.032, 9.24, 19.943], [1.517, 2.449, 21.737], [4.374, 7.676, 24.988], [1.789, 5.926, 23.9], [8.478, 9.432, 25.424], [2.704, 5.917, 19.986], [0.415, 5.933, 25.372], [7.041, 2.432, 23.903], [1.458, 5.982, 21.77], [2.337, 2.517, 17.842], [1.198, 0.724, 19.735], [3.698, 0.838, 19.36], [9.458, 2.539, 21.195], [4.22, 8.671, 20.266], [6.829, 9.178, 21.596], [4.991, 1.853, 16.665], [8.477, 2.431, 25.432], [5.665, 5.93, 25.365], [0.417, 2.428, 25.375], [2.905, 4.178, 23.615], [7.4, 4.116, 13.525], [8.182, 7.333, 16.697], [6.676, 3.969, 20.179], [6.179, 1.184, 20.325], [2.591, 7.924, 15.611], [0.364, 5.941, 17.79], [6.511, 8.616, 11.359], [8.965, 0.412, 19.655], [9.794, 2.537, 18.203], [5.559, 4.434, 17.604], [2.963, 3.808, 15.331], [0.072, 1.378, 14.103], [5.328, 7.703, 13.572], [3.309, 9.416, 17.739], [6.686, 10.5, 15.935], [3.543, 6.615, 18.314], [2.422, 0.954, 15.243], [8.22, 6.957, 10.692]]}, "run_times": ["melt and quench of 2 cells with the learned potential PET-MAD, 64 runs (162 atoms): 3,650 to 7,437 s each on 4 vCPUs (AMD EPYC).", "r²SCAN relaxation, 106 runs (162 atoms): 187 to 972 s each on 16 vCPUs (AMD EPYC, Intel Xeon).", "HSE06 single point, 4 runs (162 atoms): 448 to 1,031 s each on 16 vCPUs (AMD EPYC, Intel Xeon).", "r²SCAN relaxation (162 atoms): 435 s on 16 vCPUs (AMD EPYC)."]}